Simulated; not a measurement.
{"conductor": "Ta (bcc)", "boundary": "Σ41 (910)[001] symmetric tilt boundary", "disorientation_deg": 12.7, "series": ["The resistance of grain boundaries in Ta (bcc): symmetric tilt about [001]", "The resistance of the Σ41 (910)[001] symmetric tilt boundary in cubic conductors"], "method": "Landauer transmission at zero bias between two semi-infinite perfect crystals, from plane-wave PAW DFT in our DFT code, in r²SCAN, PBEsol, LAK (the meta-GGA of Lebeda, Aschebrock and Kümmel) and PBEsol+SOC (with spin–orbit coupling), all on one structure. The junction's potential comes from a slab of 152 atoms, with about 15 Å or more of each crystal, k-points that span 38 Å or more, a Gaussian smearing of 0.1 eV and no search for lower electronic states. Each crystal's potential comes from a bulk run of its own. The plane waves fade out smoothly around 330 eV in r²SCAN, 300 eV in PBEsol, 570 eV in LAK and 300 eV in PBEsol+SOC. The conductance per area, G, is averaged over the electrons' energies at 300 K, with the atoms at rest, and is summed over 343 inequivalent k-points in r²SCAN, which the program refined. With G₁ and G₂ the perfect crystals' ballistic conductances, the specific resistance is 1/G − (1/G₁ + 1/G₂)/2, a formula that takes the arriving electrons' directions to be randomised. 1 fΩ m² is 10⁻¹⁵ Ω m². In r²SCAN, PBEsol, LAK and PBEsol+SOC we left out the program's second self-consistent run, at 300 K and on refined k-points.", "structure_found_by": "The clean boundary is flat, ordered and at 0 K. 9,630 trials on interatomic potentials, ranked by the learned potential PET-MAD, proposed its forms. r²SCAN relaxed the best in a periodic bicrystal, whose boundaries are about 14 Å apart, and this is the lowest that ended soundly, or the simplest that ties with it. It was then set between two perfect crystals at r²SCAN's lattice, which were held at the offset of that bicrystal's grains, and r²SCAN relaxed the 26 Å between them again, in a slab with about 7 Å or more of each.", "tests": "On 15 ordered grain boundaries in 11 conductors, 25 Å of each crystal in the slab changed the resistance by at most 0.5%. Relaxing a region about 10 Å thicker around each of those boundaries changed its resistance by at most 2%. As a second code, SIESTA with TBtrans repeated 200 of our smaller ordered boundaries in PBEsol, on the same structures and by the same formula. Of those, 95 had a guest, and 183 were drawn at random. It gave no result on 2 more. Our DFT code's whole resistance differed from SIESTA's by a median 1.3%, and by at most 20%.", "lab_check": "This method missed its lab check. As a share of what measured polycrystals show for each boundary crossed, which is itself uncertain by up to twofold, the median resistance of clean coincidence boundaries was about 90% in Al, 20% in Cu and 20% in Ni. Against less certain measurements it was about 50% in Au and 80% in Mo. Aluminium's coherent twin resisted 9 times as much as in its one measurement, in each of two programs. Earlier studies by this method missed too, as real boundaries in bulk metals resisted more than the calculated ones.", "doubts": ["Some of these results are doubtful; see the notes after them."], "results": {"r²SCAN": {"specific_resistance_fOhm_m2": 0.396, "conductance_per_fOhm_m2": 1.042, "perfect_crystal's_ballistic_conductance_per_fOhm_m2": 1.78, "percent_of_channels_reflected": 41.3, "program's_estimate_of_the_k_sum's_error_in_the_conductance_percent": 0.7}, "PBEsol": {"specific_resistance_fOhm_m2": 0.369, "conductance_per_fOhm_m2": 1.088, "perfect_crystal's_ballistic_conductance_per_fOhm_m2": 1.82, "percent_of_channels_reflected": 40.2, "program's_estimate_of_the_k_sum's_error_in_the_conductance_percent": 0.7}, "LAK": {"specific_resistance_fOhm_m2": 0.427, "conductance_per_fOhm_m2": 0.983, "perfect_crystal's_ballistic_conductance_per_fOhm_m2": 1.69, "percent_of_channels_reflected": 41.9, "program's_estimate_of_the_k_sum's_error_in_the_conductance_percent": 0.7}, "PBEsol+SOC": {"specific_resistance_fOhm_m2": 0.377, "conductance_per_fOhm_m2": 1.076, "perfect_crystal's_ballistic_conductance_per_fOhm_m2": 1.81, "percent_of_channels_reflected": 40.6, "program's_estimate_of_the_k_sum's_error_in_the_conductance_percent": 0.7}}, "range_across_methods_as_percent_of_their_mean": 14.7, "resistivity_that_one_such_boundary_across_a_line_every_10_nm_would_add_uOhm_cm": {"r²SCAN": 3.96, "PBEsol": 3.69, "LAK": 4.27, "PBEsol+SOC": 3.77}, "copper_calculated_likewise": {"boundary": "Σ5 (210)[001] symmetric tilt boundary", "specific_resistance_fOhm_m2": {"r²SCAN": 0.142, "PBEsol": 0.14, "LAK": 0.146}, "this_boundary's_over_that": {"r²SCAN": 2.8, "PBEsol": 2.6, "LAK": 2.9}}, "the_boundary": {"about": "In r²SCAN, for the clean boundary in the periodic bicrystal. A bond joins atoms within 3.99 Å. An atom is disturbed if its neighbours lie, as a root mean square, over a tenth of the shortest bond from their places in either grain.", "lattice_constants_A": [3.305, 3.305, 3.305], "energy_J_m2": 1.036, "excess_volume_A3_per_A2": 0.14, "repeat's_area_A2": 49.5, "the_boundary's_plane_is": "no mirror or glide plane", "disturbed_atoms_per_nm2": 12.1, "net_bonds_missing_per_nm2": 6.1, "shortest_distances_A": {"bicrystal": {"Ta–Ta": 2.65}, "bulk": {"Ta–Ta": 2.86}}}, "its_electrons": {"method": "r²SCAN", "percent_reflected_at_0.15_eV_below_the_Fermi_level_at_it_and_0.15_eV_above": [43, 41, 40], "least_and_most_Bader_charge_e": {"between_the_crystals": {"Ta": [-0.26, 0.18]}, "in_the_lower_crystal": {"Ta": -0.01}}}, "structure": {"repeat_in_the_plane_A": [[3.3048, 0.0, 0.0], [-1.6524, 14.9632, 0.0]], "lower_crystal": {"fills_the_heights_below_A": 1.311, "vectors_A": [[3.3048, 0.0, 0.0], [1.6524, 14.9632, 0.0], [0.0, -3.2846, 0.365]], "atoms_A": [["Ta", -0.826, 9.156, 6.968]]}, "atoms_between_A": [["Ta", 0.826, 13.531, 1.492], ["Ta", 0.826, 10.248, 1.854], ["Ta", 0.826, 6.969, 2.218], ["Ta", 0.826, 3.685, 2.584], ["Ta", 0.826, 0.39, 2.953], ["Ta", -0.826, 12.059, 3.317], ["Ta", -0.826, 8.784, 3.683], ["Ta", 2.479, 5.519, 4.039], ["Ta", 2.479, 2.229, 4.403], ["Ta", 0.826, 13.876, 4.776], ["Ta", 0.826, 10.583, 5.159], ["Ta", 0.826, 7.334, 5.527], ["Ta", 0.826, 4.082, 5.864], ["Ta", 0.826, 0.762, 6.205], ["Ta", -0.826, 12.383, 6.605], ["Ta", -0.826, 9.124, 7.021], ["Ta", 2.479, 5.91, 7.37], ["Ta", 2.479, 2.649, 7.647], ["Ta", 0.826, 14.217, 8.004], ["Ta", 0.826, 10.894, 8.469], ["Ta", 0.826, 7.698, 8.903], ["Ta", 0.826, 4.513, 9.178], ["Ta", 0.826, 1.176, 9.375], ["Ta", -0.826, 12.698, 9.842], ["Ta", -0.826, 9.446, 10.414], ["Ta", 2.479, 6.342, 10.789], ["Ta", 2.479, 3.057, 10.888], ["Ta", 0.826, 14.65, 11.088], ["Ta", 0.826, 11.138, 11.81], ["Ta", 0.826, 8.125, 12.479], ["Ta", 0.826, 4.848, 12.51], ["Ta", 0.826, 1.531, 12.529], ["Ta", -0.826, 13.059, 12.775], ["Ta", 0.826, 14.886, 14.147], ["Ta", 2.479, 3.21, 14.154], ["Ta", 2.479, 6.532, 14.161], ["Ta", -0.826, 9.899, 14.169], ["Ta", -0.826, 12.899, 15.42], ["Ta", 0.826, 1.49, 15.768], ["Ta", 0.826, 4.814, 15.803], ["Ta", 0.826, 8.094, 15.851], ["Ta", 0.826, 11.067, 16.547], ["Ta", 0.826, 14.54, 17.153], ["Ta", 2.479, 2.994, 17.412], ["Ta", 2.479, 6.29, 17.531], ["Ta", -0.826, 9.373, 17.936], ["Ta", -0.826, 12.649, 18.444], ["Ta", 0.826, 1.087, 18.889], ["Ta", 0.826, 4.439, 19.128], ["Ta", 0.826, 7.632, 19.433], ["Ta", 0.826, 10.85, 19.851], ["Ta", 0.826, 14.154, 20.28], ["Ta", 2.479, 2.57, 20.638], ["Ta", 2.479, 5.835, 20.942], ["Ta", -0.826, 9.064, 21.303], ["Ta", -0.826, 12.33, 21.706], ["Ta", 0.826, 0.698, 22.083], ["Ta", 0.826, 4.007, 22.435], ["Ta", 0.826, 7.264, 22.786], ["Ta", 0.826, 10.524, 23.153], ["Ta", 0.826, 13.819, 23.526], ["Ta", 2.479, 2.161, 23.896], ["Ta", 2.479, 5.448, 24.266], ["Ta", -0.826, 8.72, 24.626], ["Ta", -0.826, 11.998, 24.99], ["Ta", 0.826, 0.327, 25.35], ["Ta", 0.826, 3.619, 25.719], ["Ta", 0.826, 6.904, 26.086], ["Ta", 0.826, 10.185, 26.452], ["Ta", 0.826, 13.47, 26.813]], "upper_crystal": {"fills_the_heights_above_A": 26.993, "vectors_A": [[-3.3048, 0.0, 0.0], [-1.6524, -14.9632, 0.0], [0.0, 3.2846, 0.365]], "atoms_A": [["Ta", 2.479, 5.808, 20.971]]}}, "notes_on_the_results": {"doubts": ["Few or none of the search's random starts led straight to this form, so a lower one may well exist."]}, "run_times": ["r²SCAN relaxation between two leads, in our DFT code (108 atoms): 382 s on 32 vCPUs (AMD EPYC 9755).", "r²SCAN transmission in our DFT code (152 atoms): 196 s on one H100.", "PBEsol transmission in our DFT code (152 atoms): 182 s on one H100.", "LAK transmission in our DFT code (152 atoms): 209 s on one H100.", "PBEsol+SOC transmission in our DFT code (152 atoms): 1,536 s on one H100."]}